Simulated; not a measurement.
{"material": "amorphous SiO₂/largely crystalline HfO₂ with an oxide layer of 50% In and 50% Li", "family": "dipole layers between amorphous silica and largely crystalline hafnia", "design": {"dopant": "Li", "codopant": "In", "share": 50}, "added_cations_1e14_per_cm2": {"In": 3.63, "Li": 3.63}, "method": "Learned potentials made this structure. NEP89 quenched the two films, and PET-MAD relaxed them, and then, with every mass set to 25 u, melted the middle of the stack at 5000 K, held it at 3200 K for 4.5 ps, cooled it to 1400 K in 9 ps and then to 100 K, and relaxed it. r²SCAN at 500 eV (PAW, Γ point, dipole correction) then relaxed it for up to 12 steps, towards 0.12 eV/Å. Atoms tagged 0 stayed where the potentials put them, and those tagged 2 moved as one body. The undoped stacks' and crystalline oxides' values were calculated beforehand in the DFT code, with the same PAW files. A threshold shift is the vacuum step of a blank, which is the same stack with a layer of HfO₂, less this stack's.", "check_against_measurements": "This method missed its check: for six elements, differences between mean shifts were 0.32 V off, where 0.25 was allowed and predicting no change gives 0.44. That supports a large change's direction, and not its size. The other quantities are unchecked. No measured shift was compared for In. No measured shift was compared for Li.", "limits": "There is no silicon channel, gate metal or fixed charge, and the layer was put at the interface by hand. The potentials have no explicit long-range electrostatics. PET-MAD's energies favour large dipoles more than r²SCAN's do, so it probably exaggerates differences between layers. The slab's free faces can set its gap. The melt's height is fixed by an assumed volume for each oxide, which the added thickness mostly repeats.", "note": "This is one small glass. Its step scatters from glass to glass by 0.6 to 1.2 V, depending on the layer, so only the mean of many is a prediction. A state's shares are as the DFT code divides it among the atoms, and another division would give other shares.", "zero_of_the_shifts": "The blank only adds HfO₂ to HfO₂, which should shift nothing, yet its vacuum step lies 0.26 ± 0.05 V from that of the stack with no layer, for an unknown cause. So the zero of these shifts is unsure by about that much, and those from the blank were mostly more negative than the measured ones.", "threshold_shift_of_all_cells_V": {"mean": -0.662, "standard_error": 0.074, "cells": 127, "mean_from_the_stack_with_no_layer": -0.394}, "r2SCAN": {"vacuum_step_hafnia_less_silica_eV": -0.914, "slab_gap_eV": 3.491, "highest_filled_state_shares": {"O": 0.95, "Si": 0.0, "Hf": 0.05, "In": 0.0, "Li": 0.0}, "lowest_empty_state_shares": {"O": 0.54, "Si": 0.04, "Hf": 0.05, "In": 0.35, "Li": 0.02}, "threshold_shift_V": -0.877, "largest_force_left_eV_per_angstrom": 0.419, "dopants": {"In": {"effective_coordination_number": 4.43, "oxygen_bond_angstrom": 2.101, "share_of_its_oxygens_on_Si": 0.43, "share_of_its_oxygens_on_Hf": 0.57}, "Li": {"effective_coordination_number": 3.07, "oxygen_bond_angstrom": 1.968, "share_of_its_oxygens_on_Si": 0.33, "share_of_its_oxygens_on_Hf": 0.67}}, "Si_O_Si_bridges": 43, "oxygens_on_one_Si": 10, "O_O_bonds": 0}, "structure_from_the_learned_potentials": {"cell_angstrom": [10.5, 10.5, 28.0], "elements": "O O Si O Si O Si O O O O Si O Si O O Si O O O O O O Si O O O O Si O O O Si Si Si O O Si O O Si O Si O O Si Si O O Si O Si Si O Si Si O O O O O O O O O O O Si O O Si Si Hf O O Hf O Hf Hf O O O O O O Hf O Hf O O O O O Hf Hf O Hf Hf O O Hf Hf O O Hf Hf Hf O O Hf O Hf O O O O O O Hf Hf O O O Hf O Hf O O O O O O O O O O O O Hf O O O Hf Hf In O Li Li In Li O O Li O In O O O In O", "tags": "1110001100010010101011111100111101111010010011000101000010111001101101012222221122122222112122221221112112112121112222121212112111211111211211211111111111111111", "positions_angstrom": [[6.713, 2.535, 10.156], [3.0, 4.307, 12.55], [0.652, 7.876, 11.335], [10.055, 2.446, 8.996], [4.059, 4.326, 6.046], [10.076, 6.903, 7.837], [4.337, 3.538, 12.868], [6.656, 0.696, 11.899], [9.13, 8.247, 5.959], [6.52, 6.773, 7.8], [8.006, 0.011, 5.891], [4.012, 7.828, 9.943], [5.602, 4.932, 5.98], [1.937, 6.441, 5.738], [1.122, 7.555, 9.814], [5.473, 0.71, 6.628], [6.89, 5.349, 12.194], [7.048, 4.171, 8.032], [7.033, 6.994, 12.145], [9.766, 10.467, 7.744], [8.825, 0.423, 10.212], [5.63, 7.797, 9.944], [3.744, 9.025, 8.806], [3.555, 0.134, 9.103], [4.832, 4.173, 9.666], [9.698, 7.198, 11.62], [3.003, 5.303, 5.2], [2.064, 6.485, 7.363], [8.27, 0.32, 11.741], [7.969, 5.06, 13.377], [0.93, 1.829, 11.258], [5.521, 4.682, 12.712], [3.913, 1.186, 6.472], [8.228, 7.812, 11.368], [6.445, 3.999, 9.552], [4.6, 2.337, 11.785], [4.326, 2.706, 14.3], [9.46, 9.825, 6.254], [7.185, 4.978, 10.639], [7.665, 1.368, 8.085], [1.809, 9.397, 5.995], [8.12, 7.884, 9.764], [6.841, 5.403, 6.977], [6.835, 9.361, 8.004], [8.128, 9.222, 12.133], [0.675, 3.057, 10.122], [6.793, 7.977, 8.859], [0.389, 10.054, 5.47], [3.007, 0.001, 5.762], [7.533, 4.192, 14.704], [3.948, 2.685, 5.753], [3.402, 4.723, 9.112], [1.074, 7.456, 8.198], [0.328, 6.162, 5.433], [9.141, 1.09, 8.76], [9.542, 6.713, 6.311], [0.607, 9.483, 11.59], [3.537, 4.511, 7.526], [4.926, 0.618, 9.828], [6.378, 4.743, 15.7], [2.07, 3.81, 9.568], [3.166, 1.264, 7.918], [1.465, 8.93, 7.558], [10.475, 4.143, 11.095], [3.444, 6.308, 9.582], [2.218, 7.992, 5.233], [9.189, 1.072, 12.763], [5.685, 1.545, 10.908], [8.254, 5.712, 6.197], [2.306, 0.206, 10.073], [6.946, 0.243, 7.134], [1.578, 0.326, 11.48], [9.79, 8.843, 22.363], [2.786, 2.346, 20.794], [8.035, 4.75, 22.79], [8.039, 0.936, 21.275], [9.784, 2.348, 20.791], [4.537, 0.936, 21.278], [2.779, 7.279, 18.601], [6.574, 4.242, 18.325], [2.787, 7.594, 20.778], [1.038, 9.988, 22.795], [7.978, 1.326, 19.044], [8.041, 9.992, 22.796], [9.788, 5.066, 20.975], [6.289, 8.844, 22.367], [6.287, 10.32, 20.986], [1.04, 6.181, 21.258], [6.385, 6.721, 17.15], [6.485, 1.608, 16.854], [4.535, 9.991, 22.8], [9.381, 1.603, 16.866], [9.793, 7.594, 20.775], [2.789, 3.599, 22.376], [6.288, 3.602, 22.371], [8.036, 2.306, 22.747], [4.937, 5.224, 17.277], [9.786, 3.6, 22.373], [9.79, 10.32, 20.979], [8.076, 9.037, 18.778], [6.322, 1.275, 14.933], [8.036, 10.443, 17.211], [4.539, 2.304, 22.751], [2.518, 9.109, 15.296], [6.312, 7.986, 18.657], [1.038, 0.935, 21.273], [8.081, 5.361, 17.419], [4.201, 3.407, 17.884], [1.038, 7.545, 22.734], [9.87, 7.865, 18.539], [1.038, 4.744, 22.791], [0.031, 2.888, 15.719], [2.508, 0.16, 12.803], [0.81, 1.1, 15.097], [6.288, 5.067, 20.97], [8.041, 7.552, 22.729], [6.283, 2.346, 20.791], [2.79, 5.064, 20.977], [2.794, 2.046, 18.425], [8.039, 6.184, 21.256], [1.003, 6.344, 19.165], [4.54, 4.748, 22.792], [8.021, 6.532, 19.144], [2.788, 8.842, 22.366], [1.02, 1.214, 19.132], [6.069, 2.382, 18.656], [1.034, 2.301, 22.748], [6.306, 9.367, 16.986], [9.358, 4.144, 18.398], [4.25, 8.61, 18.095], [6.29, 7.597, 20.777], [7.786, 0.022, 15.119], [8.822, 4.16, 15.72], [2.862, 0.838, 16.867], [7.24, 2.759, 14.065], [0.466, 3.737, 14.01], [4.542, 7.551, 22.729], [4.636, 6.256, 19.134], [4.512, 8.948, 16.054], [2.788, 10.319, 20.982], [4.794, 7.862, 14.421], [4.507, 1.168, 19.171], [4.538, 6.183, 21.256], [9.833, 2.317, 18.7], [2.899, 1.152, 14.646], [3.25, 6.229, 16.936], [6.32, 8.248, 13.416], [0.479, 5.101, 17.91], [1.133, 5.014, 12.586], [9.492, 0.222, 14.33], [1.503, 7.099, 12.524], [9.678, 6.551, 17.106], [10.015, 2.68, 12.531], [1.134, 3.197, 17.361], [1.176, 10.03, 16.67], [1.331, 8.679, 18.252], [9.742, 9.391, 16.954], [3.563, 8.352, 11.373], [3.074, 8.454, 13.338], [4.726, 0.068, 14.834]]}, "structure_after_r2SCAN": {"cell_angstrom": [10.5, 10.5, 28.0], "elements": "O O Si O Si O Si O O O O Si O Si O O Si O O O O O O Si O O O O Si O O O Si Si Si O O Si O O Si O Si O O Si Si O O Si O Si Si O Si Si O O O O O O O O O O O Si O O Si Si Hf O O Hf O Hf Hf O O O O O O Hf O Hf O O O O O Hf Hf O Hf Hf O O Hf Hf O O Hf Hf Hf O O Hf O Hf O O O O O O Hf Hf O O O Hf O Hf O O O O O O O O O O O O Hf O O O Hf Hf In O Li Li In Li O O Li O In O O O In O", "tags": "1110001100010010101011111100111101111010010011000101000010111001101101012222221122122222112122221221112112112121112222121212112111211111211211211111111111111111", "positions_angstrom": [[6.713, 2.573, 10.207], [3.007, 4.514, 11.932], [0.674, 7.906, 11.33], [10.055, 2.446, 8.996], [4.059, 4.326, 6.046], [10.076, 6.903, 7.837], [4.215, 3.802, 12.693], [6.622, 0.662, 11.901], [9.13, 8.247, 5.959], [6.52, 6.773, 7.8], [8.006, 0.011, 5.891], [4.018, 7.845, 9.882], [5.602, 4.932, 5.98], [1.937, 6.441, 5.738], [1.129, 7.563, 9.807], [5.473, 0.71, 6.628], [6.837, 5.48, 12.089], [7.048, 4.171, 8.032], [7.068, 7.101, 12.177], [9.766, 10.467, 7.744], [8.822, 0.465, 10.219], [5.632, 7.81, 9.947], [3.804, 9.06, 8.746], [3.537, 0.143, 9.099], [4.801, 4.11, 9.641], [9.721, 7.21, 11.602], [3.003, 5.303, 5.2], [2.064, 6.485, 7.363], [8.266, 0.372, 11.732], [7.965, 4.987, 13.139], [0.934, 1.842, 11.2], [5.429, 4.923, 12.626], [3.913, 1.186, 6.472], [8.268, 7.869, 11.37], [6.416, 4.012, 9.535], [4.653, 2.414, 11.909], [3.843, 3.278, 14.187], [9.46, 9.825, 6.254], [7.092, 5.104, 10.536], [7.665, 1.368, 8.085], [1.809, 9.397, 5.995], [8.12, 7.93, 9.768], [6.841, 5.403, 6.977], [6.835, 9.361, 8.004], [8.272, 9.287, 12.124], [0.671, 3.084, 10.077], [6.793, 7.977, 8.859], [0.389, 10.054, 5.47], [3.007, 0.001, 5.762], [7.462, 4.076, 14.399], [3.948, 2.685, 5.753], [3.384, 4.723, 9.112], [1.074, 7.456, 8.198], [0.328, 6.162, 5.433], [9.141, 1.09, 8.76], [9.542, 6.713, 6.311], [0.584, 9.514, 11.583], [3.537, 4.511, 7.526], [4.838, 0.694, 9.907], [6.406, 4.71, 15.43], [2.029, 3.814, 9.463], [3.166, 1.264, 7.918], [1.465, 8.93, 7.558], [10.459, 4.162, 11.041], [3.48, 6.323, 9.517], [2.218, 7.992, 5.233], [9.086, 1.197, 12.798], [5.654, 1.604, 10.957], [8.254, 5.712, 6.197], [2.206, 0.145, 9.955], [6.946, 0.243, 7.134], [1.572, 0.332, 11.398], [9.715, 8.682, 22.005], [2.712, 2.184, 20.436], [7.96, 4.588, 22.431], [7.964, 0.774, 20.916], [9.71, 2.187, 20.433], [4.462, 0.774, 20.919], [2.668, 7.112, 18.243], [6.502, 4.084, 18.002], [2.712, 7.432, 20.419], [0.963, 9.826, 22.437], [7.922, 1.159, 18.695], [7.966, 9.831, 22.437], [9.714, 4.905, 20.617], [6.214, 8.683, 22.009], [6.212, 10.159, 20.627], [0.965, 6.02, 20.899], [6.311, 6.609, 16.856], [6.581, 1.509, 16.423], [4.46, 9.83, 22.442], [9.389, 1.367, 16.541], [9.718, 7.433, 20.417], [2.714, 3.438, 22.017], [6.213, 3.441, 22.012], [7.961, 2.145, 22.388], [4.838, 5.093, 16.958], [9.712, 3.439, 22.015], [9.715, 10.159, 20.621], [8.032, 8.855, 18.447], [6.456, 1.038, 14.498], [8.006, 10.262, 16.925], [4.465, 2.143, 22.393], [2.43, 8.9, 15.152], [6.201, 7.868, 18.33], [0.963, 0.773, 20.915], [7.99, 5.213, 17.08], [4.166, 3.229, 17.54], [0.963, 7.384, 22.375], [9.795, 7.674, 18.183], [0.964, 4.582, 22.433], [0.003, 2.756, 15.458], [2.57, 0.227, 12.66], [0.828, 1.004, 14.833], [6.213, 4.906, 20.611], [7.966, 7.39, 22.37], [6.208, 2.185, 20.432], [2.715, 4.903, 20.619], [2.756, 1.91, 18.148], [7.964, 6.023, 20.897], [0.906, 6.171, 18.809], [4.465, 4.587, 22.433], [7.981, 6.349, 18.796], [2.713, 8.681, 22.007], [0.96, 1.041, 18.778], [6.03, 2.217, 18.251], [0.959, 2.14, 22.39], [6.168, 9.397, 16.854], [9.33, 3.957, 17.972], [4.128, 8.492, 17.847], [6.215, 7.436, 20.418], [7.738, -0.389, 14.802], [8.761, 3.893, 15.362], [2.892, 0.616, 16.616], [6.931, 2.75, 13.713], [0.65, 3.63, 13.831], [4.467, 7.389, 22.37], [4.551, 6.108, 18.781], [4.29, 9.341, 15.997], [2.713, 10.157, 20.623], [4.874, 8.233, 14.429], [4.473, 1.005, 18.814], [4.464, 6.022, 20.898], [9.769, 2.15, 18.373], [2.831, 1.482, 14.343], [3.079, 5.945, 16.662], [6.678, 8.333, 13.918], [0.426, 4.974, 17.509], [1.156, 5.067, 12.497], [9.537, -0.033, 14.121], [1.521, 7.139, 12.508], [9.588, 6.385, 16.716], [10.055, 2.714, 12.404], [1.14, 3.023, 17.064], [1.081, 9.927, 16.38], [1.231, 8.534, 17.95], [9.674, 9.182, 16.583], [3.482, 8.396, 11.265], [3.171, 8.494, 13.251], [4.611, 0.408, 14.607]]}, "run_times": ["melt and quench of 2 cells with the learned potential PET-MAD, 64 runs (160 atoms): 4,083 to 8,524 s each on 4 vCPUs (AMD EPYC).", "r²SCAN relaxation, 127 runs (160 atoms): 105 to 904 s each on 16 vCPUs (AMD EPYC, Intel Xeon).", "HSE06 single point, 4 runs (160 atoms): 442 to 1,433 s each on 16 vCPUs (AMD EPYC, Intel Xeon)."]}